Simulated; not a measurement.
{"formula": "Ti7TaC8", "space_group": "Fm-3m", "property": "surface energy and work function", "of": {"face": "(1 0 0)", "terminations": ["Ti3TaC4, with Ti4C4 at 2.17 Å beneath it as cut", "Ti4C4, with Ti3TaC4 at 2.17 Å beneath it as cut"]}, "method": {"name": "r²SCAN on a slab", "program": "dft", "known_error": "In our r²SCAN tests, work functions were 0.2 eV too low on average and up to 0.7 (37 faces of 16 crystals), and five elements' mean surface energies within 21% of measurement; compounds' are untested."}, "notes": ["The surface stress is rough: in our test on one face of a metal, it went from 0.8 to 1.9 N/m with the mesh and the thickness.", "The slab's two sides differ, so its energy and stress are their means, and any pair of numbers is in the order of the terminations.", "The slab is bare and stoichiometric. A learned potential (PET-OMat) chose its cut and starting positions, from which r²SCAN relaxed it, with its middle held. A reconstruction may have been missed, and no other thickness was tried.", "The values leave out spin–orbit coupling."], "values": {"mean_surface_energy_J_per_m2": 1.75, "work_function_eV": [4.16, 4.33], "mean_tensile_surface_stress_averaged_over_directions_N_per_m": 3.7, "outer_atoms_move_out_from_slab_middle_A": [{"Ti": -0.09, "Ta": -0.1, "C": 0.03}, {"C": 0.02, "Ti": -0.09}]}, "structure": {"cell": {"a": 8.693}, "sites": [["Ti", "4a", 0, 0, 0], ["Ti", "24d", 0, 0.25, 0.25], ["Ta", "4b", 0.5, 0.5, 0.5], ["C", "8c", 0.25, 0.25, 0.25], ["C", "24e", 0.2489, 0, 0]], "relaxed_in": "r²SCAN", "starting_structure": "an ordered model of a disordered alloy, made by putting other elements into a structure from the Materials Project or the Crystallography Open Database and relaxing it with the learned potential PET-OMat", "slab": {"atoms": 48, "thickness_A": 13.0, "surface_cell": {"a": 6.15, "b": 6.15, "gamma": 90.0}}}, "ground_state": {"method": "r²SCAN", "program": "dft", "energy_above_hull_meV_per_atom": 0, "magnetic_order": "none"}, "notes_on_the_results": {"notes": ["The cut breaks 31.8 Ti–Ti (3.07 Å), 18.5 Ti–C (2.16 to 2.17 Å), 10.6 Ti–Ta (3.07 Å) and 2.6 Ta–C (2.18 Å) bonds per nm², for the two new faces together."]}, "run_times": {"this_property": ["The learned potential PET-OMat, first guess at the structure, which DFT may not use (16 atoms): 8 s on 4 vCPUs (Intel Xeon).", "The learned potential PET-OMat, screening and relaxations of candidate slabs, 4 runs: from 31 s (at most 112 atoms, 1 face) to 67 s (at most 200 atoms, 1 face) on 16 vCPUs, summing to 3.3 min.", "r²SCAN relaxation in a fixed cell (48 atoms, 36 k-points, cell with vacuum, 4 steps): 79 s on 4 vCPUs (Intel Xeon 6975P-C).", "r²SCAN relaxation in a fixed cell, 2 runs (cell with vacuum): 47 s (64 atoms, 30 k-points, 4 steps) and 59 s (48 atoms, 36 k-points, 5 steps) on 16 vCPUs (AMD EPYC).", "r²SCAN single point, 4 runs: from 52 s (48 atoms, 81 k-points, cell with vacuum) to 2.0 min (16 atoms, 1,386 k-points) on 4 vCPUs, summing to 4.9 min.", "r²SCAN single point, 2 runs (cell with vacuum): 46 s (64 atoms, 63 k-points) and 71 s (48 atoms, 81 k-points) on 16 vCPUs (AMD EPYC).", "Together these used 2.3 vCPU-hours.", "These runs were for 3 cuts of its faces together."]}}